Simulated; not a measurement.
{"formula": "La3AsO3", "space_group": "C2/m", "property": "infrared spectrum", "method": {"name": "r²SCAN, from the harmonic vibrations at Γ and the Born charges", "program": "dft", "known_error": "In our tests of r²SCAN on 200 measured infrared and Raman lines of 41 crystals, half of the frequencies were within 1.6% and nine in ten within 7%, soft ones worst, but no intensity was compared with a measurement."}, "notes": ["By symmetry, the optical modes are 14Ag + 7Bg, seen in Raman spectra alone; and 6Au + 12Bu, seen in infrared spectra alone.", "Only a few kinds of bond are examined in naming a mode's motion, so it may also stretch others.", "The lines are at their harmonic, transverse frequencies. Stability away from Γ wasn't calculated. Intensities are areas, averaged over directions and for a mole of the formula as it's written. A relative one has the largest as 100, and is null where symmetry forbids the line. Brackets give the direction of the field that is absorbed. Only the main shares of the kinetic energy are given.", "The remaining notes are on the crystal's structure and ground state.", "The gap in r²SCAN is typically 20 to 30% too narrow, by our tests."], "caution": "Some of these results are doubtful; see the notes after them.", "values": {"infrared_active_lines": 18, "strongest_line_cm-1": 331, "its_intensity_km_per_mol": 1198, "total_intensity_km_per_mol": 7443, "highest_polar_longitudinal_frequency_cm-1": 547, "lines": [{"frequency_cm-1": 40, "symmetry": "Ag", "relative_intensity": null, "raman_active": true, "kinetic_energy": "La 85%"}, {"frequency_cm-1": 60, "symmetry": "Au (∥ b)", "relative_intensity": 0, "raman_active": false, "kinetic_energy": "La 93%"}, {"frequency_cm-1": 64, "symmetry": "Bg", "relative_intensity": null, "raman_active": true, "kinetic_energy": "La 85%"}, {"frequency_cm-1": 70, "symmetry": "Bu (⊥ b)", "relative_intensity": 1, "raman_active": false, "kinetic_energy": "La 92%"}, {"frequency_cm-1": 85, "symmetry": "Bg", "relative_intensity": null, "raman_active": true, "kinetic_energy": "As 67%, La 32%"}, {"frequency_cm-1": 92, "symmetry": "Au (∥ b)", "relative_intensity": 19, "raman_active": false, "kinetic_energy": "La 53%, As 46%"}, {"frequency_cm-1": 96, "symmetry": "Au (∥ b)", "relative_intensity": 17, "raman_active": false, "kinetic_energy": "La 61%, As 38%"}, {"frequency_cm-1": 98, "symmetry": "Ag", "relative_intensity": null, "raman_active": true, "kinetic_energy": "La 88%"}, {"frequency_cm-1": 103, "symmetry": "Bg", "relative_intensity": null, "raman_active": true, "kinetic_energy": "La 76%, As 22%"}, {"frequency_cm-1": 104, "symmetry": "Bu (⊥ b)", "relative_intensity": 23, "raman_active": false, "kinetic_energy": "As 82%, La 16%"}, {"frequency_cm-1": 104, "symmetry": "Bg", "relative_intensity": null, "raman_active": true, "kinetic_energy": "La 99%"}, {"frequency_cm-1": 104, "symmetry": "Ag", "relative_intensity": null, "raman_active": true, "kinetic_energy": "La 73%, As 20%"}, {"frequency_cm-1": 110, "symmetry": "Ag", "relative_intensity": null, "raman_active": true, "kinetic_energy": "La 51%, As 47%"}, {"frequency_cm-1": 114, "symmetry": "Bu (⊥ b)", "relative_intensity": 17, "raman_active": false, "kinetic_energy": "La 50%, As 40%"}, {"frequency_cm-1": 119, "symmetry": "Ag", "relative_intensity": null, "raman_active": true, "kinetic_energy": "As 58%, La 40%"}, {"frequency_cm-1": 125, "symmetry": "Bu (⊥ b)", "relative_intensity": 18, "raman_active": false, "kinetic_energy": "La 71%, As 26%"}, {"frequency_cm-1": 149, "symmetry": "Bu (⊥ b)", "relative_intensity": 1, "raman_active": false, "kinetic_energy": "La 78%"}, {"frequency_cm-1": 151, "symmetry": "Ag", "relative_intensity": null, "raman_active": true, "kinetic_energy": "La 45%, As 36%, O 19%"}, {"frequency_cm-1": 153, "symmetry": "Bu (⊥ b)", "relative_intensity": 22, "raman_active": false, "kinetic_energy": "La 58%, O 39%"}, {"frequency_cm-1": 170, "symmetry": "Ag", "relative_intensity": null, "raman_active": true, "kinetic_energy": "La 75%, O 19%"}, {"frequency_cm-1": 182, "symmetry": "Ag", "relative_intensity": null, "raman_active": true, "kinetic_energy": "La 84%"}, {"frequency_cm-1": 219, "symmetry": "Bu (⊥ b)", "relative_intensity": 40, "raman_active": false, "kinetic_energy": "O 81%, La 18%", "motion": "stretches La–O"}, {"frequency_cm-1": 232, "symmetry": "Bu (⊥ b)", "relative_intensity": 36, "raman_active": false, "kinetic_energy": "O 52%, La 47%"}, {"frequency_cm-1": 253, "symmetry": "Ag", "relative_intensity": null, "raman_active": true, "kinetic_energy": "O 61%, La 37%"}, {"frequency_cm-1": 280, "symmetry": "Ag", "relative_intensity": null, "raman_active": true, "kinetic_energy": "O 91%", "motion": "stretches La–O"}, {"frequency_cm-1": 289, "symmetry": "Au (∥ b)", "relative_intensity": 93, "raman_active": false, "kinetic_energy": "O 93%", "motion": "stretches La–O"}, {"frequency_cm-1": 301, "symmetry": "Bg", "relative_intensity": null, "raman_active": true, "kinetic_energy": "O 98%", "motion": "stretches La–O"}, {"frequency_cm-1": 305, "symmetry": "Au (∥ b)", "relative_intensity": 75, "raman_active": false, "kinetic_energy": "O 93%", "motion": "stretches La–O"}, {"frequency_cm-1": 317, "symmetry": "Ag", "relative_intensity": null, "raman_active": true, "kinetic_energy": "O 95%", "motion": "stretches La–O"}, {"frequency_cm-1": 328, "symmetry": "Bg", "relative_intensity": null, "raman_active": true, "kinetic_energy": "O 95%", "motion": "stretches La–O"}, {"frequency_cm-1": 331, "symmetry": "Bu (⊥ b)", "relative_intensity": 100, "raman_active": false, "kinetic_energy": "O 96%", "motion": "stretches La–O"}, {"frequency_cm-1": 342, "symmetry": "Ag", "relative_intensity": null, "raman_active": true, "kinetic_energy": "O 97%", "motion": "stretches La–O"}, {"frequency_cm-1": 344, "symmetry": "Au (∥ b)", "relative_intensity": 6, "raman_active": false, "kinetic_energy": "O 98%", "motion": "stretches La–O"}, {"frequency_cm-1": 393, "symmetry": "Bu (⊥ b)", "relative_intensity": 78, "raman_active": false, "kinetic_energy": "O 92%", "motion": "stretches La–O"}, {"frequency_cm-1": 400, "symmetry": "Bg", "relative_intensity": null, "raman_active": true, "kinetic_energy": "O 100%", "motion": "stretches La–O"}, {"frequency_cm-1": 427, "symmetry": "Ag", "relative_intensity": null, "raman_active": true, "kinetic_energy": "O 94%", "motion": "stretches La–O"}, {"frequency_cm-1": 434, "symmetry": "Bu (⊥ b)", "relative_intensity": 45, "raman_active": false, "kinetic_energy": "O 98%", "motion": "stretches La–O"}, {"frequency_cm-1": 479, "symmetry": "Bu (⊥ b)", "relative_intensity": 30, "raman_active": false, "kinetic_energy": "O 95%", "motion": "stretches La–O"}, {"frequency_cm-1": 487, "symmetry": "Ag", "relative_intensity": null, "raman_active": true, "kinetic_energy": "O 98%", "motion": "stretches La–O"}]}, "structure": {"cell": {"a": 13.771, "b": 4.002, "c": 12.224, "beta": 118.62}, "sites": [["La", "4i", 0.1158, 0, 0.4491], ["La", "4i", 0.1271, 0, 0.8874], ["La", "4i", 0.3405, 0, 0.7902], ["As", "4i", 0.3749, 0, 0.317], ["O", "4i", 0.0657, 0, 0.2082], ["O", "4i", 0.3114, 0, 0.587], ["O", "4i", 0.3384, 0, 0.9902]], "relaxed_in": "r²SCAN", "starting_structure": "a calculated one from the Open Quantum Materials Database"}, "ground_state": {"method": "r²SCAN", "program": "dft", "energy_above_hull_meV_per_atom": 26, "magnetic_order": "none"}, "notes_on_the_results": {"notes": ["The second strongest line, at 289 cm⁻¹, is 93% as strong as the strongest, so a small error could make them change places.", "The Born charges, as means over directions and each element's atoms, are 4.23 for La, −3.28 for As and −3.14 for O. A line's dipole needn't follow from the mean Born charges, since their principal values run from 3.26 to 4.93 for La, from −4.34 to −2.60 for As and from −4.54 to −1.95 for O."]}, "run_times": {"this_property": ["r²SCAN DFPT Γ-point phonons, permittivity and Born charges with their ground state (14 atoms, 108 k-points, further k-points of its own for the field's response): 3.4 min on 16 vCPUs (Intel Xeon)."]}}